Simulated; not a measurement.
{"formula": "La6Sb2TeS3", "space_group": "C2/m", "property": "Mössbauer parameters", "of": {"nucleus": "121Sb"}, "method": {"name": "r²SCAN+rVV10", "program": "dft", "known_error": "In our tests its isomer shifts missed 16 measured ones by 0.5 mm/s on average, and its quadrupole couplings missed 83 measured ones of various elements, three of them Sb's, by 10% in the median."}, "notes": ["The parameters are for atoms at rest. Velocities are for the γ ray of 37.13 keV. The coupling is eQVzz, for the ground level's tabulated quadrupole moment Q of −543 mb (Stone, IAEA, INDC(NDS)-0833, 2021).", "The isomer shift is against InSb, from the density at the nucleus by a straight line that is fitted to the measured shifts of 16 sites. In our tests that line put InSb itself at +0.47 mm/s, and not at zero. How well it ranks similar crystals hasn't been tested.", "Spin–orbit coupling is left out, which can move the gradients at and beside Sb and Te. In our tests it moved some heavy elements' by next to nothing, and Bi's in Bi₂Se₃ by over half."], "values": {"sites": {"Sb": {"isomer_shift_mm_per_s": 1.16, "quadrupole_coupling_mm_per_s": 0.37, "Vzz_1e21_V_per_m2": -0.85, "asymmetry": 0.21, "Vzz_axis": "along b"}}}, "structure": {"cell": {"a": 19.085, "b": 4.368, "c": 8.77, "beta": 103.49}, "sites": [["La", "4i", 0.1619, 0, 0.5956], ["La", "4i", 0.1739, 0, 0.0716], ["La", "4i", 0.4944, 0, 0.2701], ["Sb", "4i", 0.3343, 0, 0.6686], ["Te", "2a", 0, 0, 0], ["S", "2c", 0, 0, 0.5], ["S", "4i", 0.3336, 0, 0.1659]], "relaxed_in": "r²SCAN+rVV10", "starting_structure": "a calculated one from the Alexandria database"}, "ground_state": {"method": "r²SCAN+rVV10", "program": "dft", "energy_above_hull_meV_per_atom": 48, "magnetic_order": "none"}, "notes_on_the_results": {"notes": ["By Löwdin's projections, Sb's valence shell holds 1.51 s and 3.86 p electrons, of which the p orbital along the axis of Vzz holds 1.29 electrons, and the two across it 1.29 each on average. These counts move charge from anions to cations, so they compare only between sites with like neighbours, and to about 0.03 electron. In our tests an imbalance of under 0.2 electron followed the gradient poorly. In a few test crystals an s electron was worth about −19 mm/s of shift, and a p electron +1."]}, "run_times": {"this_property": ["r²SCAN+rVV10 single point with electric field gradients, 2 runs (12 atoms): 20 s (288 k-points) and 32 s (600 k-points) on 16 vCPUs (AMD EPYC).", "r²SCAN+rVV10 single point (12 atoms, 288 k-points): 29 s on 16 vCPUs (AMD EPYC).", "Together these used 22 vCPU-minutes."]}}